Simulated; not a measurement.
{"material": "amorphous Ti₅₆Hf₄₄ oxide", "family": "amorphous high-κ oxides", "design": {"base": "Ti", "second": "Hf", "second_percent": 44, "third": null, "third_percent": 0, "fourth": null, "fourth_percent": 0, "nitrogen": 0}, "nominal_atomic_percent": {"Hf": 14.67, "O": 66.67, "Ti": 18.67}, "method": "One cell of this glass, which learned potentials quenched from the melt and DFT then relaxed. One cell's values scatter about the glass's. Springs kept the hot anions from pairing. So fast a quench leaves more disorder than a real glass has, and the composition may really crystallise or unmix. VASP then calculated the cells in r²SCAN+rVV10 at one k-point, without spin. A cell counts as relaxed if no force is over 0.15 eV/Å. A learned potential proposes how the ions follow a strain or a field, and directions in which it slides are pinned. That can leave one cell's modulus a fifth too high. The moduli are Voigt's averages, an upper bound. Neighbours are counted within 1.32 times the cation's usual distance to its three nearest anions, and their means are over the cations. The mean bond length averages each kind of bond's median. The formation energy is from the elements' crystals and molecules, whose runs had their own cutoff and k-meshes, with no correction. The electrons' responses are plain r²SCAN's. The spectrum is of independent electrons on a finer mesh, with the empty bands raised by HSE06's shift. Tauc's line is fitted where α is 30,000 to 200,000 per cm, and no gap is given where it ends well below the cells' lowest transitions. The index is at 633 nm, from ε∞ in a finite field, with that spectrum's dispersion.", "check_against_measurements": {"summary": "Against measurements on dense films and bulk glasses of oxides and oxynitrides, this method's mean error, and its root-mean-square error in a change, were: density 1% low and 5% (45 cases); Young's modulus 18% low and 21% (29 cases); index 1% high and 3% (34 cases); dielectric constant κ 3% low and 37% (76 cases); Tauc gap 13% low and 23% (31 cases, and 1 with no value). Over amorphous materials of all sorts, they were 1% high and 2% for 50 bond lengths, and 1% high and 13% for 53 coordination numbers. No formation energy or thermal conductivity was compared.", "properties": {"density": {"bar": "met", "least_change_taken_as_resolved": "12%"}, "Young's modulus": {"bar": "missed, with an error in a change of 21% (23% among films), against a bar of 11% and 64% for predicting no change", "least_change_taken_as_resolved": "26%"}, "refractive index": {"bar": "missed, with an error in a change of 4.1% among films, against a bar of 3.5% and 19% for predicting no change", "least_change_taken_as_resolved": "7%"}, "dielectric constant κ": {"bar": "missed, with an error in a change of 37% (45% among films), against a bar of 15% and 90% for predicting no change", "least_change_taken_as_resolved": "57%"}, "Tauc gap": {"bar": "missed, with an error in a change of 23%, against a bar of 9% and 39% for predicting no change", "least_change_taken_as_resolved": "26%"}, "mean bond length": {"bar": "missed, with an error in a change of 2.7% among films, against a bar of 2% and 22% for predicting no change", "least_change_taken_as_resolved": "4%"}, "mean coordination number": {"bar": "missed, with an error in a change of 13% (15% among films), against a bar of 10% and 69% for predicting no change", "least_change_taken_as_resolved": "17%"}}}, "atoms_in_the_cell": {"Hf": 15, "O": 68, "Ti": 19}, "density_g_per_cm3": 6.623, "youngs_modulus_gpa": 150.19, "mean_coordination": 6.176, "mean_bond_length_angstrom": 2.028, "formation_energy_ev_per_atom": -3.496, "static_dielectric_constant": 29.329, "refractive_index": 2.276, "tauc_gap_ev": 4.218, "bulk_modulus_gpa": 134.543, "shear_modulus_gpa": 57.152, "electronic_dielectric_constant": 4.939, "hse06_gap_between_levels_at_gamma_ev": 3.98, "failures": [], "structure_from_the_learned_potential": {"cubic_cell_side_angstrom": 10.581, "positions_angstrom": {"Hf": [[4.229, 1.196, 9.604], [1.077, 5.111, 2.654], [1.133, 9.441, 5.534], [3.163, 3.132, 1.717], [8.228, 3.429, 3.463], [1.25, 1.417, 7.654], [0.444, 5.715, 9.152], [10.023, 2.573, 0.654], [6.328, 9.075, 7.358], [6.399, 6.036, 8.511], [7.597, 7.983, 3.348], [8.595, 5.769, 0.975], [8.614, 3.547, 8.214], [7.19, 0.295, 1.638], [3.093, 4.295, 7.492]], "O": [[2.996, 5.226, 1.426], [4.78, 10.183, 0.472], [9.838, 10.444, 5.418], [4.26, 3.136, 10.438], [0.477, 9.19, 10.565], [7.846, 10.153, 10.449], [6.528, 3.874, 4.348], [4.352, 5.569, 8.578], [8.674, 2.043, 9.678], [6.907, 6.274, 2.32], [2.97, 1.267, 0.738], [7.372, 4.916, 6.969], [8.342, 9.962, 3.098], [7.862, 6.39, 9.892], [7.034, 10.234, 5.739], [0.477, 9.562, 3.482], [4.198, 7.5, 1.186], [0.748, 5.68, 4.568], [2.449, 9.5, 1.643], [8.29, 10.189, 7.841], [9.719, 4.502, 2.384], [5.968, 8.283, 4.411], [3.108, 1.563, 3.187], [1.175, 3.407, 1.307], [0.114, 6.336, 0.591], [2.604, 10.324, 9.211], [8.376, 6.826, 4.698], [9.744, 5.151, 7.651], [7.338, 2.152, 7.248], [5.707, 0.204, 8.497], [2.371, 3.861, 3.59], [7.963, 7.653, 7.43], [6.805, 4.034, 9.221], [8.629, 1.773, 2.102], [2.463, 8.023, 4.715], [1.492, 7.154, 2.481], [1.987, 0.661, 5.797], [6.637, 8.809, 1.644], [9.904, 2.075, 7.241], [7.576, 3.959, 1.325], [5.614, 7.115, 6.784], [0.486, 9.991, 7.631], [4.252, 6.681, 3.525], [5.073, 3.906, 2.155], [1.522, 5.666, 7.405], [2.303, 7.209, 9.719], [9.72, 4.285, 10.023], [10.469, 7.816, 6.075], [10.512, 7.674, 8.695], [6.271, 1.665, 0.081], [0.217, 0.779, 1.598], [4.83, 3.738, 6.716], [5.635, 0.588, 2.858], [5.792, 8.058, 9.163], [3.429, 5.902, 5.867], [5.39, 5.57, 0.201], [1.77, 3.118, 6.313], [9.131, 4.225, 5.077], [4.62, 9.367, 6.188], [0.667, 1.551, 9.769], [8.181, 1.766, 4.667], [5.159, 1.481, 5.359], [2.162, 4.595, 9.488], [3.941, 9.563, 3.611], [0.285, 1.991, 4.003], [9.171, 7.624, 1.947], [3.061, 2.209, 8.274], [2.263, 8.27, 7.095]], "Ti": [[4.51, 7.51, 5.424], [5.437, 10.41, 4.788], [5.096, 5.74, 2.106], [1.716, 8.718, 8.709], [9.926, 0.391, 3.445], [3.097, 8.051, 2.821], [9.53, 8.588, 7.487], [7.463, 0.737, 9.201], [1.692, 6.538, 5.812], [6.133, 2.981, 5.883], [1.907, 2.319, 4.631], [3.413, 5.799, 10.189], [1.369, 0.216, 0.32], [8.838, 5.681, 5.986], [5.46, 8.525, 0.327], [8.567, 0.954, 6.22], [0.265, 8.036, 1.41], [6.068, 3.607, 0.263], [3.823, 0.165, 2.21]]}}, "structure_relaxed_by_dft": {"cubic_cell_side_angstrom": 10.543, "positions_angstrom": {"Hf": [[4.214, 1.192, 9.563], [1.031, 5.124, 2.593], [1.098, 9.391, 5.474], [3.14, 3.131, 1.705], [8.152, 3.392, 3.403], [1.238, 1.412, 7.602], [0.462, 5.728, 9.196], [9.982, 2.561, 0.636], [6.295, 9.05, 7.331], [6.42, 6.018, 8.438], [7.564, 7.935, 3.349], [8.612, 5.754, 0.97], [8.614, 3.555, 8.172], [7.093, 0.253, 1.589], [3.071, 4.29, 7.514]], "O": [[3.009, 5.212, 1.441], [4.835, 10.176, 0.514], [9.826, 10.425, 5.332], [4.248, 3.133, 10.38], [0.483, 9.132, 0.075], [7.828, 10.088, 10.386], [6.482, 3.842, 4.34], [4.355, 5.573, 8.569], [8.652, 2.036, 9.63], [6.908, 6.204, 2.358], [2.975, 1.268, 0.738], [7.419, 4.911, 6.925], [8.262, 9.918, 3.056], [7.854, 6.354, 9.847], [6.998, 10.236, 5.73], [0.346, 9.4, 3.361], [4.16, 7.466, 1.158], [0.668, 5.689, 4.546], [2.459, 9.485, 1.655], [8.276, 10.168, 7.788], [9.663, 4.437, 2.37], [5.953, 8.309, 4.416], [3.085, 1.574, 3.19], [1.169, 3.408, 1.28], [0.137, 6.285, 0.681], [2.616, 10.261, 9.217], [8.353, 6.812, 4.726], [9.769, 5.131, 7.634], [7.333, 2.156, 7.174], [5.689, 0.203, 8.454], [2.329, 3.87, 3.562], [7.909, 7.646, 7.452], [6.783, 4.023, 9.153], [8.575, 1.718, 2.057], [2.429, 7.986, 4.683], [1.523, 7.143, 2.475], [1.951, 0.651, 5.752], [6.604, 8.724, 1.626], [9.872, 2.069, 7.192], [7.558, 3.917, 1.295], [5.596, 7.082, 6.745], [0.482, 9.958, 7.594], [4.273, 6.678, 3.513], [5.073, 3.847, 2.147], [1.54, 5.688, 7.414], [2.295, 7.184, 9.671], [9.691, 4.27, 9.993], [10.417, 7.795, 6.077], [10.476, 7.67, 8.702], [6.259, 1.655, 0.056], [0.224, 0.785, 1.613], [4.839, 3.785, 6.762], [5.61, 0.593, 2.888], [5.775, 8.024, 9.118], [3.41, 5.859, 5.821], [5.387, 5.549, 0.236], [1.76, 3.126, 6.297], [9.092, 4.142, 5.018], [4.582, 9.328, 6.181], [0.666, 1.528, 9.727], [8.207, 1.687, 4.545], [5.102, 1.504, 5.38], [2.168, 4.584, 9.487], [3.919, 9.536, 3.622], [0.274, 1.986, 3.956], [9.121, 7.579, 1.974], [3.041, 2.198, 8.246], [2.257, 8.25, 7.051]], "Ti": [[4.491, 7.49, 5.404], [5.387, 10.396, 4.787], [5.11, 5.673, 2.127], [1.705, 8.683, 8.669], [9.792, 0.45, 3.39], [3.113, 8.022, 2.802], [9.482, 8.555, 7.494], [7.452, 0.732, 9.157], [1.693, 6.49, 5.787], [6.09, 2.995, 5.892], [1.881, 2.343, 4.602], [3.424, 5.805, 10.177], [1.37, 0.206, 0.327], [8.938, 5.62, 5.914], [5.423, 8.473, 0.31], [8.533, 0.946, 6.162], [0.248, 8.196, 1.65], [6.055, 3.596, 0.234], [3.813, 0.189, 2.221]]}}, "run_times": ["melt and quench on the learned potential PET-MAD-S 1.6 (with VASP's single points, to correct its pressure), 6 runs (102 atoms): 3,447 to 7,323 s each on 4 vCPUs (AMD EPYC, Intel Xeon).", "r²SCAN+rVV10 relaxation in VASP, 6 runs (102 atoms): 439 to 12,336 s each on 16 vCPUs (AMD EPYC).", "r²SCAN response to a field in VASP, 4 runs (102 atoms): 1,442 to 2,454 s each on 16 vCPUs (AMD EPYC).", "r²SCAN+rVV10 force constants in VASP, 4 runs (102 atoms): 673 to 1,512 s each on 16 vCPUs (AMD EPYC, Intel Xeon).", "r²SCAN+rVV10 elastic constants in VASP, 5 runs (102 atoms): 1,210 to 1,732 s each on 16 vCPUs (AMD EPYC, Intel Xeon).", "HSE06 levels in VASP, 4 runs (102 atoms): 211 to 341 s each on 16 vCPUs (AMD EPYC, Intel Xeon).", "r²SCAN optical spectrum in VASP, 4 runs (102 atoms): 690 to 1,049 s each on 16 vCPUs (AMD EPYC)."]}